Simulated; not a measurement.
{"formula": "CoMnP4O12", "space_group": "C2/c", "property": "orbital make-up of the electronic states", "method": {"name": "r²SCAN+U (U = 2.3 eV on Co and 1.7 eV on Mn), with Löwdin's projections of the states", "program": "our DFT code", "known_error": "In our tests on eleven compounds of Cr to Ni, VASP's U, which acts on other orbitals than our DFT code's, gave the d states 1 to 9 points more of the valence edge, in one made the lowest empty state another band's, and moved the d states' centre up by up to 0.4 eV and the anion's p down by up to 0.6 in the five where those were compared, while another choice of orbitals often changes a share by 10 to 60% of itself."}, "notes": ["Our DFT code projects the states on free atoms' orbitals, made orthogonal by Löwdin's method, and our own script averages over energy, so counts and shares are approximate.", "A shell's centre is the mean energy of the middle 80% of its filled states, over all its element's atoms, and its marks are the means around their 10% and 90% points. Its count includes its share of the bonds, so a formally empty shell has one too.", "Energies are from the valence-band top, and states are counted down to −12 eV. A shell may have gaps between its marks, so its centre is a mean and needn't be a level. Weight in a distant band can pull a mark far out, and the centre too.", "The U lowers the filled states of the shell that it acts on and raises the empty ones, so these figures depend on its size.", "The shares of the highest filled and the lowest empty state are means over any states that are degenerate with them. Those within 0.3 eV can differ, since a flatter band nearby can outweigh that state.", "The rest of the states lies in shells that aren't named, such as most elements' outer s, or in no orbital, as between the atoms. Most metals' empty p shells aren't projected on, so their neighbours' counts and shares take in part of that weight.", "The remaining notes are on the crystal's structure and ground state.", "In our tests on oxides, the gap in r²SCAN with a U missed measured ones by 0.5 eV on average, and was about as often too wide as too narrow.", "r²SCAN+U can choose the wrong magnetic order, or give one to a crystal that really has none."], "caution": "Some of these results are doubtful; see the notes after them.", "values": {"filled_shells": {"Co 3d": {"electrons_per_atom": 7.2, "centre_eV": -2.53, "lower_mark_eV": -5.6, "upper_mark_eV": -0.5}, "Mn 3d": {"electrons_per_atom": 5.1, "centre_eV": -1.58, "lower_mark_eV": -4.7, "upper_mark_eV": -0.1}, "P 3p": {"electrons_per_atom": 1.1, "centre_eV": -6.87, "lower_mark_eV": -10.8, "upper_mark_eV": -2.9}, "O 2p": {"electrons_per_atom": 5.0, "centre_eV": -4.26, "lower_mark_eV": -8.1, "upper_mark_eV": -1.8}}, "shares_within_0.3_eV_of_the_valence_band_top_percent": {"Mn 3d": 63, "O 2p": 28, "Co 3d": 2, "P 3p": 1, "the rest": 5}, "shares_within_0.3_eV_of_the_conduction_band_bottom_percent": {"Co 3d": 95, "O 2p": 3, "P 3p": 1, "the rest": 1}, "shares_of_the_highest_filled_state_percent": {"Mn 3d": 64, "O 2p": 28, "P 3p": 1, "Co 3d": 1, "the rest": 6}, "shares_of_the_lowest_empty_state_percent": {"Co 3d": 94, "O 2p": 2, "P 3p": 1, "the rest": 2}}, "structure": {"cell": {"a": 11.941, "b": 8.427, "c": 10.002, "beta": 118.78}, "sites": [["Co", "4c", 0.25, 0.25, 0], ["Mn", "4e", 0, 0.5498, 0.25], ["P", "8f", 0.0078, 0.2317, 0.4757], ["P", "8f", 0.1948, 0.0057, 0.6971], ["O", "8f", 0.0357, 0.3736, 0.4116], ["O", "8f", 0.0505, 0.2507, 0.9207], ["O", "8f", 0.0794, 0.1131, 0.1605], ["O", "8f", 0.1372, 0.1327, 0.5619], ["O", "8f", 0.2047, 0.4177, 0.8235], ["O", "8f", 0.2331, 0.0795, 0.8463]], "relaxed_in": "r²SCAN+U (U = 2.3 eV on Co and 1.7 eV on Mn)", "starting_structure": "a guess, made by putting other elements into another crystal's structure, and relaxing or resizing it with learned potentials"}, "ground_state": {"method": "r²SCAN+U", "program": "our DFT code", "energy_above_hull_meV_per_atom": 0, "magnetic_order": "antiferromagnetic"}, "notes_on_the_results": {"notes": ["What a shell has below the lowest energy that is counted, as in the 2s bands of N, O and F, is left out, so its count can be short. That limit may run through a band here, so the marks and centres of P 3p may depend on it.", "The remaining notes are on the crystal's structure and ground state.", "The electrons with a U may settle in several states, and this is the lowest that a search found in this cell."]}, "run_times": {"this_property": ["Our DFT code, r²SCAN+U single point with density of states (72 atoms, 3×3×3 k-mesh, 252-point k-mesh for the density of states, spin-polarised): 11 min on 16 vCPUs (AMD EPYC)."]}}